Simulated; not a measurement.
{"material": "amorphous SiO₂/largely crystalline HfO₂ with an oxide layer of 75% Lu and 25% Gd", "family": "dipole layers between amorphous silica and largely crystalline hafnia", "design": {"dopant": "Lu", "codopant": "Gd", "share": 25}, "added_cations_1e14_per_cm2": {"Gd": 1.81, "Lu": 5.44}, "method": "Learned potentials made this structure. NEP89 quenched the two films, and PET-MAD relaxed them, and then, with every mass set to 25 u, melted the middle of the stack at 5000 K, held it at 3200 K for 4.5 ps, cooled it to 1400 K in 9 ps and then to 100 K, and relaxed it. r²SCAN in VASP at 420 eV (PAW, Γ point, dipole correction) then relaxed it for up to 12 steps, towards 0.12 eV/Å. Atoms tagged 0 stayed where the potentials put them, and those tagged 2 moved as one body. A threshold shift is the vacuum step of a blank, which is the same stack with a layer of HfO₂, less this stack's. The learned potential is poor for open 4f shells, so it melted Y in place of Gd, and only the DFT relaxation tells the two apart. There Gd is trivalent, with its 4f electrons held in the core, so their levels are left out of the gap. Our DFT code has no PAW file of Eu, Gd or Yb with 4f in the core, so VASP calculated these cells. The undoped ones are our DFT code's.", "check_against_measurements": "This method missed its check: for six elements, differences between mean shifts were 0.32 V off, where 0.25 was allowed and predicting no change gives 0.44. That supports a large change's direction, and not its size. The other quantities are unchecked. Measured with Gd alone, in other stacks: about −0.35 V from a cap of unknown dose, though +0.11 V without the gate's silicon overlayer (Caraveo-Frescas et al., Applied Physics Letters, 2012). No measured shift was compared for Lu.", "limits": "There is no silicon channel, gate metal or fixed charge, and the layer was put at the interface by hand. The potentials have no explicit long-range electrostatics. PET-MAD's energies favour large dipoles more than r²SCAN's do, so it probably exaggerates differences between layers. The slab's free faces can set its gap. The melt's height is fixed by an assumed volume for each oxide, which the added thickness mostly repeats.", "note": "This is one small glass. Its step scatters from glass to glass by 0.6 to 1.2 V, depending on the layer, so only the mean of many is a prediction. A state's shares are of its weight inside VASP's PAW spheres, and another division would give other shares.", "zero_of_the_shifts": "The blank only adds HfO₂ to HfO₂, which should shift nothing, yet its vacuum step lies 0.26 ± 0.05 V from that of the stack with no layer, for an unknown cause. So the zero of these shifts is unsure by about that much, and those from the blank were mostly more negative than the measured ones.", "threshold_shift_of_all_cells_V": {"mean": -0.373, "standard_error": 0.072, "cells": 128, "mean_from_the_stack_with_no_layer": -0.108}, "r2SCAN": {"vacuum_step_hafnia_less_silica_eV": -0.546, "slab_gap_eV": 4.499, "highest_filled_state_shares": {"O": 0.91, "Si": 0.0, "Hf": 0.03, "Lu": 0.05, "Gd": 0.01}, "lowest_empty_state_shares": {"O": 0.21, "Si": 0.03, "Hf": 0.63, "Lu": 0.09, "Gd": 0.03}, "threshold_shift_V": -0.882, "largest_force_left_eV_per_angstrom": 0.15, "dopants": {"Gd": {"effective_coordination_number": 5.82, "oxygen_bond_angstrom": 2.321, "share_of_its_oxygens_on_Si": 0.36, "share_of_its_oxygens_on_Hf": 0.45}, "Lu": {"effective_coordination_number": 5.05, "oxygen_bond_angstrom": 2.174, "share_of_its_oxygens_on_Si": 0.48, "share_of_its_oxygens_on_Hf": 0.52}}, "Si_O_Si_bridges": 42, "oxygens_on_one_Si": 12, "O_O_bonds": 0}, "structure_from_the_learned_potentials": {"cell_angstrom": [10.5, 10.5, 29.0], "elements": "O Si Si Si O O O Si O O O Si Si O Si O Si Si Si O Si O O Si O O O Si Si O O O O O Si O O Si O O Si O O O O Si O O Si O O O O Si O Si O O O Si Si O O Si O O O O O O O O O O O O O O O Hf O O O Hf O O O Hf O O Hf O Hf O O O O Hf O O O Hf O O Hf O O Hf Hf Hf O O O Hf O Hf O O O O O Hf Hf Hf Hf O O O Hf Hf O O Hf O O O Hf Hf Hf O Hf O O O O O O Lu Lu O Gd O O Lu O O O Lu Gd O O O Lu Lu", "tags": "00111100000110111001000110100110001110100111110011010100111110001101111012212111111212121221211121122221122121122121221212122111122212221121222111111111111111111111", "positions_angstrom": [[3.377, 3.662, 5.8], [4.443, 4.417, 6.783], [7.146, 6.598, 8.961], [7.009, 1.387, 14.227], [6.407, 5.828, 10.145], [1.22, 6.374, 11.714], [4.053, 10.207, 8.248], [3.452, 9.07, 7.245], [10.32, 10.194, 5.613], [0.429, 7.787, 6.896], [9.6, 4.135, 7.111], [3.573, 8.612, 11.898], [4.484, 10.316, 9.814], [0.727, 4.237, 5.156], [9.459, 5.68, 15.135], [3.291, 0.595, 10.521], [0.795, 7.843, 11.206], [1.226, 7.245, 8.245], [0.24, 4.218, 8.23], [2.69, 4.817, 13.195], [5.361, 7.169, 6.728], [0.87, 9.965, 8.068], [9.397, 2.346, 5.122], [8.76, 8.975, 10.409], [0.727, 1.225, 9.975], [4.699, 8.564, 6.341], [8.311, 1.774, 10.443], [9.644, 3.925, 5.524], [10.428, 0.563, 8.743], [1.925, 8.888, 11.741], [9.256, 10.078, 9.355], [4.219, 6.012, 6.661], [7.773, 5.666, 7.755], [6.551, 6.678, 5.736], [2.062, 1.563, 10.875], [5.75, 4.996, 12.582], [10.013, 3.755, 9.594], [0.819, 9.331, 6.568], [6.811, 1.487, 12.585], [2.749, 7.837, 8.083], [1.814, 3.294, 6.002], [8.159, 7.694, 9.636], [1.856, 1.511, 12.46], [3.993, 9.506, 13.14], [8.42, 2.006, 14.844], [2.767, 5.801, 11.927], [6.019, 4.172, 6.391], [0.948, 5.666, 8.341], [7.166, 0.849, 11.138], [5.914, 0.542, 10.127], [9.992, 1.498, 7.49], [9.797, 8.407, 11.629], [1.41, 1.772, 5.592], [3.844, 3.914, 9.889], [2.364, 9.515, 6.117], [7.235, 5.285, 6.246], [3.675, 7.068, 12.343], [2.589, 3.004, 10.335], [0.636, 7.854, 9.616], [9.116, 3.172, 10.855], [6.337, 4.576, 11.161], [4.112, 3.984, 8.308], [5.928, 7.349, 8.256], [10.37, 1.303, 5.908], [5.271, 3.488, 10.55], [10.048, 3.069, 12.121], [1.483, 3.366, 7.6], [7.796, 9.82, 11.455], [4.436, 8.856, 10.55], [7.87, 4.132, 11.199], [3.366, 5.343, 10.501], [8.346, 4.826, 5.129], [10.367, 1.469, 18.125], [3.393, 5.405, 22.06], [10.392, 0.154, 22.057], [8.533, 1.446, 20.194], [6.892, 7.932, 21.87], [6.157, 5.01, 15.918], [1.516, 3.857, 19.59], [3.362, 7.713, 19.59], [5.169, 7.089, 20.232], [1.613, 1.306, 20.204], [0.785, 9.023, 18.533], [10.393, 3.931, 23.446], [3.146, 1.858, 17.996], [8.641, 2.637, 23.817], [3.648, 6.943, 17.791], [1.643, 1.268, 22.34], [9.11, 9.881, 16.817], [5.142, 7.89, 23.826], [3.393, 3.929, 23.443], [3.337, 9.592, 19.172], [5.144, 1.266, 22.34], [9.441, 7.349, 15.224], [6.844, 6.798, 18.114], [6.799, 7.843, 13.828], [3.391, 2.678, 21.856], [8.325, 0.106, 18.506], [6.751, 4.248, 18.253], [1.646, 5.077, 23.877], [3.393, 0.151, 22.054], [8.643, 6.523, 22.357], [1.642, 2.637, 23.811], [8.225, 5.315, 14.16], [0.195, 8.542, 16.502], [8.643, 10.334, 23.874], [10.394, 5.407, 22.064], [6.933, 8.042, 19.709], [10.392, 9.186, 23.452], [10.467, 2.713, 19.736], [4.611, 6.981, 15.029], [5.143, 2.636, 23.812], [10.385, 2.682, 21.859], [6.268, 5.991, 14.185], [5.143, 5.076, 23.876], [10.337, 7.787, 19.741], [10.384, 7.934, 21.871], [8.64, 7.891, 23.832], [1.717, 7.988, 15.324], [6.891, 2.68, 21.857], [5.874, 2.244, 15.03], [8.642, 1.27, 22.342], [6.943, 2.747, 19.646], [5.145, 6.518, 22.354], [6.894, 3.929, 23.445], [10.321, 9.998, 14.459], [8.807, 9.141, 19.839], [7.334, 1.793, 17.875], [1.937, 0.248, 18.439], [3.393, 9.185, 23.449], [6.895, 5.405, 22.062], [1.644, 10.332, 23.871], [8.44, 5.572, 18.357], [5.142, 10.332, 23.872], [1.64, 7.89, 23.824], [8.645, 5.078, 23.878], [4.97, 5.462, 17.566], [3.318, 2.94, 19.721], [6.893, 9.184, 23.452], [9.018, 4.833, 16.532], [1.643, 6.52, 22.354], [6.894, 0.152, 22.057], [3.39, 7.93, 21.869], [8.59, 6.628, 20.185], [0.45, 5.139, 14.767], [4.37, 4.446, 19.165], [5.191, 1.892, 20.162], [8.602, 8.917, 13.806], [5.191, 9.079, 14.852], [9.967, 6.95, 17.906], [2.064, 10.279, 14.258], [7.027, 10.294, 14.538], [8.897, 3.966, 19.52], [2.668, 6.092, 15.214], [3.874, 0.144, 15.455], [1.54, 2.078, 15.057], [1.62, 6.892, 20.231], [10.192, 1.143, 15.915], [3.674, 2.255, 15.929], [1.353, 10.348, 16.512], [6.596, 9.642, 18.659], [3.598, 4.497, 16.355], [7.36, 3.341, 16.277], [1.041, 3.402, 13.467]]}, "structure_after_r2SCAN": {"cell_angstrom": [10.5, 10.5, 29.0], "elements": "O Si Si Si O O O Si O O O Si Si O Si O Si Si Si O Si O O Si O O O Si Si O O O O O Si O O Si O O Si O O O O Si O O Si O O O O Si O Si O O O Si Si O O Si O O O O O O O O O O O O O O O Hf O O O Hf O O O Hf O O Hf O Hf O O O O Hf O O O Hf O O Hf O O Hf Hf Hf O O O Hf O Hf O O O O O Hf Hf Hf Hf O O O Hf Hf O O Hf O O O Hf Hf Hf O Hf O O O O O O Lu Lu O Gd O O Lu O O O Lu Gd O O O Lu Lu", "tags": "00111100000110111001000110100110001110100111110011010100111110001101111012212111111212121221211121122221122121122121221212122111122212221121222111111111111111111111", "positions_angstrom": [[3.377, 3.662, 5.8], [4.443, 4.417, 6.783], [7.142, 6.592, 8.962], [7.055, 1.495, 14.149], [6.395, 5.799, 10.116], [1.241, 6.402, 11.724], [4.053, 10.207, 8.248], [3.452, 9.07, 7.245], [10.32, 10.194, 5.613], [0.429, 7.787, 6.896], [9.6, 4.135, 7.111], [3.601, 8.64, 11.869], [4.503, 10.344, 9.8], [0.727, 4.237, 5.156], [9.452, 5.808, 14.982], [3.328, 0.648, 10.507], [0.809, 7.865, 11.206], [1.226, 7.245, 8.245], [0.24, 4.218, 8.23], [2.734, 4.835, 13.171], [5.361, 7.169, 6.728], [0.87, 9.965, 8.068], [9.397, 2.346, 5.122], [8.765, 8.97, 10.396], [0.741, 1.211, 9.968], [4.699, 8.564, 6.341], [8.351, 1.766, 10.375], [9.644, 3.925, 5.524], [10.428, 0.563, 8.743], [1.949, 8.918, 11.71], [9.262, 10.056, 9.328], [4.219, 6.012, 6.661], [7.773, 5.666, 7.755], [6.551, 6.678, 5.736], [2.075, 1.596, 10.844], [5.74, 5.04, 12.554], [10.012, 3.766, 9.588], [0.819, 9.331, 6.568], [6.852, 1.553, 12.505], [2.749, 7.837, 8.083], [1.814, 3.294, 6.002], [8.153, 7.682, 9.648], [1.875, 1.587, 12.427], [4.047, 9.555, 13.079], [8.452, 2.14, 14.763], [2.794, 5.829, 11.916], [6.019, 4.172, 6.391], [0.948, 5.666, 8.341], [7.195, 0.866, 11.083], [5.947, 0.55, 10.074], [9.992, 1.498, 7.49], [9.806, 8.421, 11.62], [1.41, 1.772, 5.592], [3.833, 3.934, 9.885], [2.364, 9.515, 6.117], [7.235, 5.285, 6.246], [3.699, 7.101, 12.328], [2.553, 3.042, 10.286], [0.639, 7.852, 9.617], [9.116, 3.17, 10.836], [6.324, 4.564, 11.152], [4.112, 3.984, 8.308], [5.928, 7.349, 8.256], [10.37, 1.303, 5.908], [5.241, 3.479, 10.564], [10.042, 3.067, 12.102], [1.483, 3.366, 7.6], [7.812, 9.839, 11.434], [4.45, 8.877, 10.515], [7.848, 4.097, 11.173], [3.364, 5.374, 10.478], [8.346, 4.826, 5.129], [10.336, 1.649, 17.948], [3.374, 5.636, 21.865], [10.372, 0.385, 21.862], [8.517, 1.652, 20.02], [6.872, 8.163, 21.674], [6.177, 5.145, 15.799], [1.513, 4.014, 19.333], [3.332, 7.89, 19.415], [5.148, 7.289, 20.034], [1.597, 1.493, 20.025], [0.784, 9.202, 18.404], [10.373, 4.162, 23.25], [3.147, 2.006, 17.84], [8.621, 2.868, 23.622], [3.605, 7.078, 17.637], [1.623, 1.498, 22.144], [9.116, 10.034, 16.719], [5.122, 8.12, 23.63], [3.374, 4.16, 23.247], [3.346, 9.762, 18.987], [5.124, 1.497, 22.144], [9.444, 7.472, 15.094], [6.84, 6.992, 17.928], [6.798, 7.972, 13.744], [3.371, 2.909, 21.661], [8.3, 0.295, 18.365], [6.76, 4.448, 18.116], [1.627, 5.308, 23.681], [3.373, 0.382, 21.858], [8.623, 6.754, 22.161], [1.622, 2.868, 23.615], [8.218, 5.473, 13.992], [0.175, 8.693, 16.378], [8.623, 10.564, 23.678], [10.374, 5.638, 21.869], [6.916, 8.232, 19.525], [10.372, 9.417, 23.257], [10.463, 2.895, 19.545], [4.63, 7.121, 14.973], [5.123, 2.867, 23.616], [10.365, 2.913, 21.663], [6.266, 6.123, 14.091], [5.123, 5.307, 23.68], [10.316, 7.974, 19.573], [10.364, 8.164, 21.675], [8.62, 8.121, 23.636], [1.71, 8.099, 15.245], [6.872, 2.911, 21.662], [5.923, 2.384, 14.908], [8.622, 1.501, 22.147], [6.917, 2.942, 19.48], [5.125, 6.749, 22.158], [6.874, 4.16, 23.249], [10.298, 10.069, 14.393], [8.784, 9.323, 19.661], [7.292, 1.974, 17.733], [1.944, 0.407, 18.288], [3.373, 9.416, 23.253], [6.875, 5.636, 21.866], [1.624, 10.563, 23.675], [8.436, 5.761, 18.193], [5.122, 10.563, 23.676], [1.62, 8.121, 23.628], [8.625, 5.309, 23.682], [4.996, 5.644, 17.445], [3.311, 3.116, 19.533], [6.873, 9.415, 23.256], [8.998, 4.986, 16.378], [1.623, 6.75, 22.158], [6.874, 0.383, 21.862], [3.371, 8.161, 21.673], [8.56, 6.821, 20.002], [0.436, 5.251, 14.618], [4.398, 4.61, 19.029], [5.18, 2.074, 19.994], [8.601, 9.011, 13.716], [5.231, 9.207, 14.792], [9.955, 7.127, 17.749], [2.078, 10.362, 14.159], [7.063, 10.406, 14.475], [8.92, 4.157, 19.316], [2.711, 6.25, 15.191], [3.913, 0.264, 15.346], [1.519, 2.208, 14.974], [1.592, 7.086, 20.061], [10.201, 1.256, 15.801], [3.698, 2.413, 15.767], [1.354, 10.482, 16.383], [6.581, 9.834, 18.494], [3.631, 4.667, 16.258], [7.36, 3.484, 16.169], [1.043, 3.497, 13.399]]}, "run_times": ["melt and quench of 2 cells with the learned potential PET-MAD, 64 runs (164 atoms): 4,223 to 5,994 s each on 4 vCPUs (AMD EPYC).", "r²SCAN relaxation in VASP, 128 runs (164 atoms): 2,207 to 19,687 s each on 16 vCPUs (AMD EPYC, Intel Xeon).", "HSE06 single point in VASP, 4 runs (164 atoms): 1,446 to 2,193 s each on 16 vCPUs (AMD EPYC)."]}